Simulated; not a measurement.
{"series": "Sharp joins of Cu and Ir", "what_changes": "their faces or their orientation, and with those the strains of the match", "about": "These values are gathered from the members' own records, and the series may have further members that aren't given here. A pair of members is compared in the methods that have both. The methods disagree on it if two put it in opposite orders, each by more than any stated margin, and it's otherwise too close to tell if one is within that margin. Signs are counted likewise. A percentage is null where the mean size is within the margin. Agreement between methods doesn't show that they're right.", "quantities": [{"quantity": "the specific resistance at 300 K, in fΩ m²", "methods_and_checks": ["Landauer transmission at zero bias between perfect leads, by plane-wave DFT, with every method on one structure. The value is 1/G − (1/G₁ + 1/G₂)/2, where G₁ and G₂ are the ballistic conductances of the two leads alone. This method missed its lab check. On sharp joins of 27 pairs of elemental metals, the main method differed from the resistances measured in cold, mostly sputtered multilayers by a factor of 1.8 on average, with 16 too high, and several off by over threefold. A magnet counted by a quarter of the sum of its two spins' resistances. Without the 4 pairs that mix most in those samples the mean factor was 1.6. Where two pairs' measurements differ by over 75%, it ordered them rightly 83% of the time. Through a layer of h-BN it was many orders of magnitude under the one measurement, whose transferred sheet may not have been in clean contact. We found no usable measurement for a conducting liner, a residue or a compound's join."], "members": [{"member": "Cu(001) | Ir(001)", "note": "10:9 cells of Cu:Ir, with their closest rows 18° apart and strains of up to 1.0%. Other forms, in r²SCAN: 0.879 (0.01 J/m² higher).", "r²SCAN": 0.837, "PBEsol": 0.841, "LAK": 0.862, "PBEsol+SOC": 0.88}, {"member": "Cu(001) | Ir(001), strained to match atom for atom", "note": "4:4 cells of Cu:Ir, with their closest rows 0° apart and strains of up to 3.8%.", "r²SCAN": 0.635, "PBEsol": 0.638, "LAK": 0.655, "PBEsol+SOC": 0.693}, {"member": "Cu(111) | Ir(111)", "note": "13:12 cells of Cu:Ir, with their closest rows 16° apart and strains of up to 1.7%. Other forms, in r²SCAN: 0.52 (0.01 J/m² higher).", "r²SCAN": 0.486, "PBEsol": 0.488, "LAK": 0.503, "PBEsol+SOC": 0.496}, {"member": "Cu(111) | Ir(111), in a second orientation", "note": "16:13 cells of Cu:Ir, with their closest rows 14° apart and strains of up to 1.6%. Other forms, in r²SCAN: 0.602 (0.01 J/m² higher).", "r²SCAN": 0.579, "PBEsol": 0.572, "LAK": 0.604, "PBEsol+SOC": 0.571}, {"member": "Cu(111) | Ir(111), strained to match atom for atom", "note": "4:4 cells of Cu:Ir, with their closest rows 0° apart and strains of up to 3.8%. Other forms, in r²SCAN: 0.459 (0.03 J/m² higher).", "r²SCAN": 0.431, "PBEsol": 0.437, "LAK": 0.442, "PBEsol+SOC": 0.469}], "agreement": {"margin": 0.02, "all methods": {"on_each_member's_sign": {"agree": 5, "disagree": 0}, "on_each_pair's_order": {"agree": 10, "disagree": 0}}, "PBEsol against r²SCAN": {"on_each_member's_sign": {"agree": 5, "disagree": 0}, "on_each_pair's_order": {"agree": 10, "disagree": 0}, "mean_difference": 0.0016, "mean_absolute_difference_as_percent_of_the_mean_size": 0.7, "mean_absolute_difference_in_changes_between_members_as_percent_of_their_mean_size": 2.9}, "LAK against r²SCAN": {"on_each_member's_sign": {"agree": 5, "disagree": 0}, "on_each_pair's_order": {"agree": 10, "disagree": 0}, "mean_difference": 0.0196, "mean_absolute_difference_as_percent_of_the_mean_size": 3.3, "mean_absolute_difference_in_changes_between_members_as_percent_of_their_mean_size": 3.7}, "PBEsol+SOC against r²SCAN": {"on_each_member's_sign": {"agree": 5, "disagree": 0}, "on_each_pair's_order": {"agree": 10, "disagree": 0}, "mean_difference": 0.0282, "mean_absolute_difference_as_percent_of_the_mean_size": 5.3, "mean_absolute_difference_in_changes_between_members_as_percent_of_their_mean_size": 17.2}}}, {"quantity": "the work of adhesion (the least, where several interfaces were parted), in J/m²", "methods_and_checks": ["Plane-wave DFT, at 0 K, with the other methods as single points. Works of adhesion missed our lab check, on 12 similar pairs, nearly all with Cu. Clean cells at 0 K differed from the measurements, most of which were made hot, by 99% of their size on average (10 too high)."], "members": [{"member": "Cu(001) | Ir(001)", "note": "10:9 cells of Cu:Ir, with their closest rows 18° apart and strains of up to 1.0%.", "r²SCAN": 3.74, "PBEsol": 3.9, "RPBE": 2.92}, {"member": "Cu(001) | Ir(001), strained to match atom for atom", "note": "4:4 cells of Cu:Ir, with their closest rows 0° apart and strains of up to 3.8%.", "r²SCAN": 4.6, "PBEsol": 4.8, "RPBE": 3.62}, {"member": "Cu(111) | Ir(111)", "note": "13:12 cells of Cu:Ir, with their closest rows 16° apart and strains of up to 1.7%.", "r²SCAN": 3.39, "PBEsol": 3.57, "RPBE": 2.62}, {"member": "Cu(111) | Ir(111), in a second orientation", "note": "16:13 cells of Cu:Ir, with their closest rows 14° apart and strains of up to 1.6%.", "r²SCAN": 3.55, "PBEsol": 3.73, "RPBE": 2.73}, {"member": "Cu(111) | Ir(111), strained to match atom for atom", "note": "4:4 cells of Cu:Ir, with their closest rows 0° apart and strains of up to 3.8%.", "r²SCAN": 3.8, "PBEsol": 4.0, "RPBE": 2.94}], "agreement": {"margin": 0.05, "all methods": {"on_each_member's_sign": {"agree": 5, "disagree": 0}, "on_each_pair's_order": {"agree": 9, "disagree": 0, "too_close_to_tell": 1}}, "PBEsol against r²SCAN": {"on_each_member's_sign": {"agree": 5, "disagree": 0}, "on_each_pair's_order": {"agree": 10, "disagree": 0}, "mean_difference": 0.184, "mean_absolute_difference_as_percent_of_the_mean_size": 4.8, "mean_absolute_difference_in_changes_between_members_as_percent_of_their_mean_size": 3.7}, "RPBE against r²SCAN": {"on_each_member's_sign": {"agree": 5, "disagree": 0}, "on_each_pair's_order": {"agree": 9, "disagree": 0, "too_close_to_tell": 1}, "mean_difference": -0.85, "mean_absolute_difference_as_percent_of_the_mean_size": 22.3, "mean_absolute_difference_in_changes_between_members_as_percent_of_their_mean_size": 17.2}}}]}